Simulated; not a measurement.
{"material": "amorphous Al₂SiO₅", "defect": "interstitial K", "method": "These results are calculated by density functional theory, in the hybrid HSE06 unless a key names another functional. The film is modelled by 6 periodic cells, with no surface, which were chosen from 8 for a low energy, a wide gap and few dangling bonds. First the learned potential PET-MAD-S 1.6 quenched them from the melt at about 70 K/ps, with springs to keep hot anions from pairing. r²SCAN then aged each by keeping whichever of over 100 local disturbances lowered it, and r²SCAN+rVV10 relaxed it to zero stress. Plain r²SCAN then relaxed its atoms once more. Each site is a random hollow of a cell. The film only relaxes about the defect, and isn't melted or annealed with it, so an impurity that was there during growth may be bonded otherwise. The search can move the defect by a bond or more, and to another place at each charge. Our plane-wave PAW DFT code relaxed each charge at fixed volume and spin, first in r²SCAN (500 eV) from distorted starts and from the neighbouring charges' structures, and then in HSE06 (450 eV) from the best of those, at the k-point (¼, ¼, ¼), with Γ too for the band edges. Spin–orbit coupling and zero-point motion are left out. Charged cells have Kumagai and Oba's correction, and vertical levels that of Gake et al., both in our own code, with the film's dielectric constants from perturbation theory in r²SCAN, at Γ in one to three of its cells.", "known_error": "In our tests, mostly on vacancies, H and main-group guests in oxides and nitrides, a site's thermodynamic level in HSE06 moved by 0.05 eV in VASP at the same structures (root mean square), by 0.2 in a cell four times as large, and by 0.2 with 60% more starts, which moved a mean of six sites by 0.1. Most hardly moved, and a few by 1 eV or more. Those starts moved HSE06's vertical levels by 0.4 eV, and formation energies in both HSE06 and r²SCAN by 0.2, apart from two sites in Si₃N₄. Where we compared them, HSE06's gaps of such cells lay from about 1.5 eV under measured ones (SiO₂ and AlN) to about 1 over (Nb₂O₅), so whether a level near an edge is in a real film's gap isn't settled.", "check_against_measurements": "In HSE06, eleven vertical levels in amorphous oxides were 0.9 eV from measured absorption, photoemission and detrapping energies (root mean square), which misses our bar of 0.6, though an absorption also has the attraction that these leave out. The error in a change was 1.2 eV, against 2.1 for predicting none. HSE06's thermodynamic levels in two silicate glasses failed against redox potentials in melts: under 80% of pairs were in order, and changes were worse than predicting none. A melt compensates each charge and these cells don't, and the errors follow the defect's charge, by about 1 eV for each unit.", "warnings": ["Some of these results are doubtful; see the notes after them."], "definitions": "A level is the Fermi level at which two relaxed charges are equal in energy, whatever barrier lies between them. A vertical level keeps the atoms of its first charge, and has no attraction between electron and hole. Each method's edges are its own highest filled and lowest empty levels of the same cell with nothing added. They can be tail states, and they and the film's own traps can lie on the miscoordinated atoms that a fast quench leaves. U is the level at which a charge gains an electron less that at which it loses one. It is given only at sites where every carrier is on or beside the defect, and the spin on the K changes in both steps with no bond between anions made or broken, so its mean needn't be the difference of the mean levels. A carrier counts as spread if under about half of it lies in a sphere of 15 atoms' volume. So small a cell can't hold a shallow, hydrogen-like state. A state with no unpaired electron is spin-restricted. Each method has its own state of each charge, which is the lowest that it found, except that one with a spread carrier has to be 0.7 eV lower to count, and one with a carrier trapped elsewhere 0.5 eV. Charges that weren't tried can be lower, as the film itself can trap further carriers. A bond is any contact within 0.45 Å of the covalent radii's sum that no third atom bridges at over 80°. Formation energies have the Fermi level at the method's own valence edge, and exchange atoms with bcc K. They leave out what the glass itself gained, where undoing the defect shows a gain. If the K held all the change, its formal valence would be the charge. An atom's spin or share is that in its Voronoi cell.", "charges_tried": ["+1", "0"], "site": "1 of 6", "place_angstrom": [9.07, 6.18, 3.85], "the_host_cells_atoms_by_number_of_bonds_in_r2scan": {"Al": {"4": 12, "5": 13, "6": 3}, "O": {"2": 24, "3": 45, "4": 1}, "Si": {"4": 14}}, "structure_before_relaxing_made_from_the_r2scan_host": {"lattice_angstrom": [[10.888, -0.079, 0.118], [-0.082, 11.377, -0.015], [0.118, -0.008, 10.495]], "positions_angstrom": {"Al1": [5.5, 3.49, 6.56], "Al2": [3.25, 6.73, 4.83], "Al3": [6.66, 0.63, 7.4], "Al4": [4.6, 1.28, 4.13], "Al5": [5.58, 9.27, 8.54], "Al6": [2.95, 8.2, 7.09], "Al7": [7.07, 10.8, 4.66], "Al8": [3.41, 3.93, 8.96], "Al9": [7.32, 7.3, 9.79], "Al10": [5.55, 6.61, 2.05], "Al11": [2.22, 10.09, 4.27], "Al12": [3.29, 8.35, 0.02], "Al13": [9.61, 1.82, 4.29], "Al14": [3.8, 2.05, 1.01], "Al15": [4.62, 9.95, 5.51], "Al16": [9.02, 7.96, 2.28], "Al17": [9.33, 3.24, 0.22], "Al18": [4.74, 3.98, 3.48], "Al19": [0.73, 3.46, 8.5], "Al20": [0.29, 7.69, 0.63], "Al21": [0.45, 5.85, 3.08], "Al22": [9.62, 0.6, 8.81], "Al23": [5.57, 4.76, 10.39], "Al24": [9.42, -0.14, 6.18], "Al25": [1.47, 1.46, 10.24], "Al26": [2.8, 3.67, 5.83], "Al27": [2.96, 6.21, 1.85], "Al28": [4.69, -0.07, 9.98], "O29": [5.91, 11.35, 5.91], "O30": [1.87, 6.25, 0.49], "O31": [9.1, 10.78, 9.96], "O32": [1.72, 8.86, 0.59], "O33": [4.51, 9.3, 7.14], "O34": [0.99, 4.33, 2.47], "O35": [4.35, 5.15, 2.04], "O36": [3.22, 8.73, 5.03], "O37": [10.42, 9.11, 1.55], "O38": [6.43, 4.31, 2.99], "O39": [10.54, 5.6, 7.31], "O40": [1.7, 6.98, 6.1], "O41": [3.65, 11.17, 4.59], "O42": [5.31, 0.79, 0.88], "O43": [8.51, 4.02, 7.63], "O44": [0.67, 11.32, 0.34], "O45": [1.83, 0.62, 6.98], "O46": [5.75, 11.18, 8.64], "O47": [1.2, 3.31, 6.74], "O48": [8.55, 3.14, 4.03], "O49": [3.86, 3.46, 7.25], "O50": [7.46, 1.96, 1.91], "O51": [10.23, 4.3, 9.44], "O52": [8.65, 0.37, 4.58], "O53": [5.95, 7.41, 8.39], "O54": [0.13, 1.73, 8.78], "O55": [10.65, 5.82, 4.75], "O56": [7.1, 9.13, 9.48], "O57": [8.29, 8.26, 0.65], "O58": [6.04, 5.1, 6.8], "O59": [0.31, 7.16, 9.46], "O60": [4.07, 7.54, 1.37], "O61": [4.59, 5.35, 8.96], "O62": [3.29, 0.87, 10.16], "O63": [10.76, 2.5, 0.82], "O64": [1.71, 10.34, 2.67], "O65": [2.11, 6.65, 3.3], "O66": [5.18, 2.76, 5.01], "O67": [10.33, 6.69, 2.04], "O68": [6.23, 6.29, 0.43], "O69": [0.82, 10.29, 5.3], "O70": [8.49, 6.39, 8.93], "O71": [5.0, 6.9, 3.96], "O72": [6.0, 9.29, 4.45], "O73": [4.32, 2.37, 2.73], "O74": [2.09, 2.12, 1.46], "O75": [2.94, 7.51, 8.95], "O76": [10.37, 10.71, 7.55], "O77": [4.47, 9.56, 9.96], "O78": [8.22, 9.8, 5.94], "O79": [1.95, 5.09, 8.53], "O80": [2.09, 2.92, 9.43], "O81": [8.64, 4.15, 1.52], "O82": [7.24, 10.61, 1.37], "O83": [10.53, 1.4, 5.81], "O84": [4.4, 3.42, 10.45], "O85": [9.08, 8.65, 3.85], "O86": [10.01, 7.87, 6.25], "O87": [4.07, 6.78, 6.61], "O88": [3.51, 4.82, 4.71], "O89": [7.44, 7.35, 5.41], "O90": [6.46, 2.4, 7.64], "O91": [2.37, 2.19, 4.96], "O92": [6.1, 0.36, 3.41], "O93": [8.39, 0.65, 7.43], "O94": [6.95, 4.0, 9.73], "O95": [1.82, 9.41, 7.62], "O96": [7.05, 7.41, 2.75], "O97": [10.97, 1.81, 3.29], "O98": [8.54, 2.11, 9.55], "Si99": [5.19, 6.17, 7.63], "Si100": [6.59, 0.62, 1.87], "Si101": [9.37, 5.23, 8.34], "Si102": [0.11, 6.65, 5.99], "Si103": [1.21, 1.78, 6.04], "Si104": [7.61, 3.11, 8.62], "Si105": [8.76, 8.36, 5.39], "Si106": [0.76, 2.8, 2.06], "Si107": [6.39, 7.7, 4.22], "Si108": [1.0, 10.53, 6.9], "Si109": [7.76, 3.45, 2.67], "Si110": [1.74, 6.44, 9.34], "Si111": [7.97, 9.81, 0.13], "Si112": [0.88, 10.13, 1.33], "K113": [9.07, 6.18, 3.85]}}, "gap_in_hse06_ev": 5.77, "gap_in_r2scan_ev": 4.63, "levels": [{"charges": "+1/0", "above_valence_edge_in_hse06_ev": 5.28, "below_conduction_edge_in_hse06_ev": 0.5, "above_valence_edge_in_r2scan_ev": 4.37, "notes_on_hse06": ["Here a carrier lies mainly on the film's atoms beyond the defect's first neighbours at charge 0, in a trap that the film has anyway or that the defect made."]}], "states_in_hse06": [{"charge": "+1", "unpaired_electrons": 0, "lowest_of_the_charges_tried_at_fermi_levels": "below 5.28 eV", "formation_energy_in_r2scan_ev": -4.58, "correction_included_in_hse06_ev": 0.49, "bonds_of_the_added_K": "O at 2.46, O at 2.56, O at 2.57, O at 2.65, O at 2.65, O at 2.88, O at 3.08 Å", "unpaired_electrons_tried_in_either_method": [0], "starts": {"HSE06": 1, "r²SCAN": 9}, "largest_force_ev_per_angstrom": 0.018, "relaxed_positions_of_atoms_that_moved_over_0.15_angstrom": {"Al13": [9.69, 1.69, 4.2], "O38": [6.5, 4.22, 3.11], "O48": [8.68, 3.03, 3.87], "O97": [11.08, 1.66, 3.26], "K113": [8.21, 4.97, 5.31]}}, {"charge": "0", "unpaired_electrons": 1, "carriers": "some trapped elsewhere in the film", "lowest_of_the_charges_tried_at_fermi_levels": "above 5.28 eV", "formation_energy_in_r2scan_ev": -0.22, "bonds_of_the_added_K": "O at 2.48, O at 2.56, O at 2.57, O at 2.68, O at 2.68, O at 2.85, O at 3.08 Å", "atoms_with_most_spin": [{"atom": "Al26", "spin": 0.51, "from_the_added_atom_angstrom": 5.4, "bonds": "O at 1.85, O at 1.87, O at 1.93, O at 1.96 Å"}], "other_minima": [{"uncorrected_energy_over_this_in_hse06_ev": 0.05, "unpaired_electrons": 1}], "unpaired_electrons_tried_in_either_method": [1], "starts": {"HSE06": 2, "r²SCAN": 15}, "largest_force_ev_per_angstrom": 0.047, "relaxed_positions_of_atoms_that_moved_over_0.15_angstrom": {"Al1": [5.32, 3.46, 6.57], "Al4": [3.98, 1.55, 4.33], "Al10": [5.57, 6.74, 1.98], "Al13": [9.74, 1.67, 4.2], "Al26": [2.57, 4.04, 5.82], "O35": [4.51, 5.18, 1.92], "O38": [6.55, 4.17, 3.11], "O40": [1.65, 7.16, 6.15], "O47": [1.07, 3.26, 6.8], "O48": [8.75, 3.02, 3.83], "O49": [3.71, 3.54, 7.22], "O55": [10.6, 5.96, 4.73], "O82": [7.16, 10.57, 1.24], "O88": [3.76, 4.83, 4.63], "O97": [11.14, 1.65, 3.27], "Si109": [7.81, 3.32, 2.56], "K113": [8.19, 4.94, 5.3]}}], "notes_on_the_results": {"warnings": ["HSE06 often shares a hole between two O in silica, as at five of our six sites of Al there, where spin resonance finds it on one."]}}